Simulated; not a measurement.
{"formula": "Sc8Co2In", "space_group": "Imm2", "property": "altermagnetism and spin splitting", "method": {"name": "r²SCAN", "program": "dft", "known_error": "Its classing of a given order agreed with a second analysis for all 137 antiferromagnets in our tests, so it is as sure as the calculated order and structure."}, "notes": ["In the calculated order, spins are opposed in all of the Co–Co pairs at 4.64 Å and in none at 4.90 Å. The real crystal's pattern can be another.", "The remaining notes are on the crystal's structure and ground state.", "r²SCAN puts the magnetic metals Cr, Fe and Co too low in energy beside many of their compounds, so one that has been made can seem unstable, most of all where that element is among its competing phases.", "r²SCAN can give a metal moments that are too large, or that the real one lacks, and can choose the wrong order."], "values": {"is_altermagnet": false, "largest_spin_moment_within_a_sphere_μB": 1.17, "best_other_order_less_best_altermagnet_meV_per_magnetic_atom": -9.3}, "structure": {"cell": {"a": 4.899, "b": 14.779, "c": 6.338}, "sites": [["Sc", "2a", 0, 0, 0], ["Sc", "2b", 0, 0.5, 0.2422], ["Sc", "4d", 0, 0.1722, 0.6445], ["Sc", "4d", 0, 0.21, 0.1059], ["Sc", "4d", 0, 0.3893, 0.7824], ["Co", "4d", 0, 0.3292, 0.4056], ["In", "2a", 0, 0, 0.443]], "relaxed_in": "r²SCAN", "starting_structure": "a calculated one from the Alexandria database"}, "ground_state": {"method": "r²SCAN", "program": "dft", "energy_above_hull_meV_per_atom": 60, "magnetic_order": "antiferromagnetic"}, "notes_on_the_results": {"notes": ["It isn't an altermagnet, since a translation takes one spin's atoms to the other's, which makes the two spins' bands the same at every k-point. Of the orders that were searched, the best altermagnet lies 9.3 meV per Co higher. That compares the best order of each sort on the structure and k-points of the search's rougher runs, and so leaves out what each gains by relaxing."]}}